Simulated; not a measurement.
{"formula": "BaLa2In2Se7", "space_group": "Pbam", "property": "band gap", "method": {"name": "HSE06, without phonons or spin–orbit coupling, but for the values that name the coupling", "program": "dft", "known_error": "In our tests on 150 semiconductors to which it gave 1 to 4 eV, HSE06 missed the measured gap by 0.3 eV on average, and was up to about 1 eV too narrow in ionic ones."}, "notes": ["In our tests on 16 gaps under 4 eV, HSE06 with the coupling was 0.2 eV narrower than measured on average, and it can be 1 eV narrower in an ionic crystal."], "values": {"band_gap_eV": 1.54, "gap_type": "direct", "valence_top_at": "Γ", "conduction_bottom_at": "Γ", "least_direct_gap_eV": 1.54, "band_gap_with_spin_orbit_eV": 1.48}, "structure": {"cell": {"a": 12.138, "b": 12.955, "c": 4.207}, "sites": [["Ba", "2a", 0, 0, 0], ["La", "4g", 0.1184, 0.3566, 0], ["In", "4h", 0.2132, 0.6207, 0.5], ["Se", "2d", 0, 0.5, 0.5], ["Se", "4g", 0.1409, 0.717, 0], ["Se", "4h", 0.08, 0.1939, 0.5], ["Se", "4h", 0.2109, 0.9344, 0.5]], "relaxed_in": "r²SCAN+rVV10", "starting_structure": "a calculated one from the Open Quantum Materials Database"}, "ground_state": {"method": "r²SCAN+rVV10", "program": "dft", "energy_above_hull_meV_per_atom": 0, "band_gap_eV": 1.17, "magnetic_order": "none"}, "notes_on_the_results": {"notes": ["The gap with spin–orbit coupling is HSE06's, less the 0.06 eV that the coupling takes from the gap in r²SCAN on this structure."]}, "run_times": {"this_property": ["HSE06 single point with band energies (24 atoms, 24 k-points, bands at 3 k-points): 39 s on 32 vCPUs (AMD EPYC).", "r²SCAN single point (24 atoms, 20 k-points): 43 s on 4 vCPUs (Intel Xeon).", "r²SCAN single point (24 atoms, 81 k-points): 14 s on 16 vCPUs (AMD EPYC).", "r²SCAN single point with band energies (24 atoms, 20 k-points, bands at 54 k-points): 23 s on 16 vCPUs (AMD EPYC).", "r²SCAN single point with band energies (24 atoms, 20 k-points, bands at 4 k-points): 41 s on 4 vCPUs (Intel Xeon).", "r²SCAN+SOC single point with band energies (24 atoms, 20 k-points, with a search for the band edges over many further k-points): 44 s on 16 vCPUs (AMD EPYC).", "Together these used 48 vCPU-minutes.", "Of these, the runs added for a study of the band edges with spin–orbit coupling (methods run: r²SCAN, r²SCAN+SOC) used 27 vCPU-minutes.", "A calculation may also rest on runs that weren't added for it."]}}